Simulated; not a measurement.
{"formula": "Sr4NF5", "space_group": "Immm", "property": "dielectric response", "method": {"name": "r²SCAN perturbation theory, at 0 K", "program": "dft", "known_error": "In our tests against measurements, in r²SCAN, electronic permittivities of main-group and closed-shell compounds were typically 4% too high (65 crystals), and static ones under 20 were 4% off (85, mostly measured at room temperature)."}, "notes": ["The indices and the reflectance, at normal incidence, hold well below the gap and above the vibrations, and the polarisability is by Clausius and Mossotti's relation. A single permittivity is a mean over directions, and the single index and the reflectance follow from the mean electronic permittivity. The principal indices are listed lowest first, and the birefringence is their spread.", "Tensors have x along a and y in the plane of a and b, and a Born tensor is that of the atom at its site's listed position, with a row for each direction of the field. An element's sites are numbered in the structure's order.", "The listed frequencies are harmonic, at Γ and transverse, with each degenerate set given once. Stability away from Γ wasn't calculated.", "The remaining notes are on the crystal's structure and ground state.", "The gap of a halide in r²SCAN is typically 25 to 35% too narrow, by our tests."], "values": {"static_permittivity": 10.4, "electronic_permittivity": 2.87, "ionic_permittivity": 7.49, "refractive_index": 1.69, "principal_refractive_indices": [1.649, 1.682, 1.747], "birefringence": 0.097, "reflectance_below_the_gap": 0.066, "electronic_polarisability_Å3_per_formula_unit": 16.7, "static_permittivity_tensor": [[11.0, 0, 0], [0, 7.86, 0], [0, 0, 12.2]], "electronic_permittivity_tensor": [[3.05, 0, 0], [0, 2.72, 0], [0, 0, 2.83]], "born_charges_e": [{"site": "Sr1", "mean": 2.23, "tensor": [[2.69, 0, 0], [0, 2.19, 0], [0, 0, 1.8]]}, {"site": "Sr2", "mean": 2.3, "tensor": [[2.26, 0, 0], [0, 2.09, 0], [0, 0, 2.56]]}, {"site": "N", "mean": -2.61, "tensor": [[-3.37, 0, 0], [0, -2.08, 0], [0, 0, -2.4]]}, {"site": "F1", "mean": -1.47, "tensor": [[-1.79, 0, 0], [0, -1.92, 0], [0, 0, -0.71]]}, {"site": "F2", "mean": -1.24, "tensor": [[-1.19, 0, 0], [0, -1.14, 0.27], [0, 0.42, -1.41]]}], "infrared_active_frequencies_cm-1": [90, 93, 101, 148, 199, 216, 216, 222, 237, 250, 259, 319, 361, 436], "permittivity_that_each_adds": [0.12, 0.63, 0.15, 1.52, 1.44, 0.27, 1.12, 0.51, 0.69, 0.12, 0.25, 0.55, 0.04, 0.09], "other_optical_frequencies_cm-1": [86, 92, 114, 123, 166, 201, 209, 210, 240, 263, 267, 315, 334], "highest_polar_longitudinal_frequency_cm-1": 473}, "structure": {"cell": {"a": 3.83, "b": 6.911, "c": 13.819}, "sites": [["Sr", "4g", 0, 0.2524, 0], ["Sr", "4i", 0, 0, 0.3065], ["N", "2c", 0.5, 0.5, 0], ["F", "2b", 0, 0.5, 0.5], ["F", "8l", 0, 0.2699, 0.1772]], "relaxed_in": "r²SCAN", "starting_structure": "a calculated one from the Alexandria database"}, "ground_state": {"method": "r²SCAN", "program": "dft", "energy_above_hull_meV_per_atom": 54, "magnetic_order": "none"}, "notes_on_the_results": {"notes": ["Of the 7.49 that the ions add to the mean permittivity, 1.52 comes from the vibration at 148 cm⁻¹ (kinetic energy 54% Sr, 23% F and 22% N), 1.44 from that at 199 cm⁻¹ (85% F and 12% Sr) and 1.12 from that at 216 cm⁻¹ (82% F and 12% Sr). The lowest vibration that adds 0.1 or more is at 90 cm⁻¹ (80% Sr and 18% F), and adds 0.12. The polar vibrations' mean frequency, weighted by what each adds and taken over inverse squares, is 166 cm⁻¹.", "The lowest optical vibration's kinetic energy is 71% Sr and 29% F, and the highest one's 85% N and 13% F.", "The structure's symmetry forbids piezoelectricity."]}, "run_times": {"this_property": ["r²SCAN DFPT Γ-point phonons, permittivity and Born charges with their ground state (10 atoms, 80 k-points, further k-points of its own for the field's response): 26 s on 16 vCPUs (AMD EPYC)."]}}